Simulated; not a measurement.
{"material": "amorphous Cu₅₈Mo₄₂", "nominal_atomic_percent": {"Cu": 58.0, "Mo": 42.0}, "how_its_cells_were_made": "The learned potential PET-MAD-S 1.6 cooled 6 melts of about 100 atoms (starting temperature 1700 to 2000 K) at 14 to 16 K/ps, with its pressure corrected to DFT's, to 45% of their starting temperature, and then to 300 K in a few ps. VASP, in r²SCAN at one k-point, without spin, then relaxed each glass's atoms and volume at 0 K. So fast a quench leaves more disorder than a real glass has, and the composition may really crystallise or unmix.", "caution": "Some of these results are doubtful; see the notes after them.", "cell": "Number 3 of 6. One cell's values scatter about the glass's.", "atoms_in_the_cell": {"Cu": 58, "Mo": 42}, "structure": {"method": "A learned potential's quench, relaxed in r²SCAN by VASP.", "cubic_cell_side_angstrom": 11.079, "positions_angstrom": {"Cu": [[5.26, 5.82, 5.22], [5.23, 4.69, 0.42], [6.22, 2.36, 8.26], [6.18, 4.5, 7.18], [4.84, 6.58, 7.57], [2.56, 5.79, 8.5], [4.83, 7.29, 3.15], [10.78, 1.13, 1.12], [1.39, 2.14, 2.79], [4.42, 9.86, 4.4], [2.17, 4.26, 1.91], [10.35, 8.26, 6.7], [3.88, 2.64, 1.6], [6.38, 8.04, 4.72], [8.54, 4.62, 7.58], [8.68, 2.64, 9.08], [9.81, 3.46, 5.4], [5.47, 9.0, 6.66], [9.99, 2.17, 3.13], [6.81, 5.9, 9.19], [0.5, 10.15, 5.46], [7.0, 6.1, 3.34], [2.18, 9.16, 4.18], [4.63, 4.39, 8.93], [6.86, 1.37, 10.42], [9.03, 4.51, 3.32], [7.77, 2.48, 6.49], [5.0, 0.63, 0.52], [10.17, 2.01, 7.34], [3.71, 4.5, 6.71], [10.25, 10.65, 7.37], [3.73, 7.67, 5.49], [3.0, 8.43, 2.01], [0.27, 1.52, 4.96], [7.09, 6.81, 6.77], [6.86, 3.74, 10.13], [3.61, 6.21, 1.31], [2.69, 6.22, 3.63], [4.48, 2.38, 10.09], [1.14, 6.36, 1.73], [10.51, 5.7, 6.24], [0.42, 7.31, 4.52], [3.04, 4.45, 10.74], [0.5, 10.93, 3.08], [5.8, 7.28, 0.86], [8.97, 6.93, 8.28], [4.55, 6.59, 10.03], [0.36, 6.69, 8.36], [0.87, 5.12, 10.34], [1.91, 5.85, 5.9], [6.27, 2.73, 1.43], [10.81, 2.83, 10.21], [7.58, 4.71, 5.24], [0.56, 8.53, 2.45], [9.06, 0.58, 10.54], [0.43, 4.83, 3.93], [1.64, 8.12, 6.55], [10.81, 4.29, 8.22]], "Mo": [[5.44, 9.71, 2.07], [6.97, 10.48, 4.15], [0.33, 0.41, 9.62], [2.94, 3.57, 4.31], [5.74, 0.58, 6.08], [9.77, 9.68, 1.0], [5.1, 1.18, 3.33], [7.89, 0.22, 8.18], [4.99, 4.44, 3.07], [2.94, 1.03, 4.94], [2.99, 0.22, 9.58], [10.76, 7.52, 10.86], [7.03, 9.89, 10.99], [7.5, 2.36, 3.79], [0.99, 9.25, 8.79], [1.97, 3.0, 8.8], [3.21, 10.22, 6.71], [5.34, 3.06, 5.18], [2.0, 1.92, 0.17], [8.19, 7.42, 10.86], [9.63, 6.8, 2.18], [9.35, 5.1, 10.37], [8.86, 7.17, 4.79], [7.88, 0.53, 2.03], [4.21, 9.29, 10.87], [1.41, 0.79, 7.19], [6.45, 8.51, 9.02], [1.38, 3.38, 6.37], [10.66, 4.23, 1.37], [2.11, 7.53, 10.61], [7.68, 5.19, 1.13], [3.51, 8.52, 8.54], [3.01, 0.05, 1.98], [5.38, 10.92, 8.67], [1.31, 9.98, 0.47], [9.58, 9.3, 3.96], [8.92, 0.53, 5.23], [3.85, 1.91, 7.4], [8.73, 2.77, 0.82], [8.03, 9.39, 6.62], [7.67, 8.46, 2.33], [9.32, 9.29, 9.33]]}}, "density": {"method": "The volume that VASP's r²SCAN gave after the learned potential's quench.", "known_error": "Against 31 measured amorphous metals it was 3% high on average, and its root-mean-square error in a change was 9%.", "g_per_cm3": 9.42}, "resistivity": {"method": "Calculated by the Kubo–Greenwood formula, in r²SCAN without spin, by our plane-wave PAW DFT code, at 500 eV on a shifted 3×3×3 mesh. The formula's delta function is broadened to a half-width of 0.1 eV at 1/e of its height. The conductivity is averaged over the axes. The structure is VASP's relaxed one, with no thermal motion, so the temperature enters only by the Fermi function. Spin–orbit coupling, localisation beyond the cell, and a real sample's impurities, voids and surfaces are left out.", "known_error": "It narrowly missed our bar on 93 measured amorphous metals with under 40% of Mn, Fe and Co. It was about 10% low on average, and the root-mean-square error of the logarithm was 26% (32% among films), against 53% for one constant. By a split made afterwards, the 71 that are based on transition metals give 21% against 28%, with 83% of clearly different pairs in the right order, where our bar is 85%. All ten that measure over 300 µΩ cm came out at 0.4 to 0.7 of that. Only one of the 93 held nitrogen, and none was a boride or phosphide of an early transition metal.", "at_300_k_microohm_cm": 120.0, "at_other_broadenings_microohm_cm": {"0.05 eV": 119.0, "0.2 eV": 119.0, "0.4 eV": 117.0}, "notes_on_the_results": {"cautions": ["Among the checked alloys that were calculated at 100 to 200 µΩ cm, one constant did as well as this method (22%), so a small difference from another such alloy may not be real."]}}, "density_of_states": {"method": "Our sums over the same levels, in r²SCAN without spin, by our plane-wave PAW DFT code, each broadened by exp(−x²/s²) with s = 0.15 eV, and counting both spins.", "known_error": "It wasn't checked against measurements. A measured Sommerfeld coefficient is larger than the bare one, by the electrons' coupling to vibrations and spins.", "at_the_fermi_level_per_ev_and_atom": 0.6}, "notes_on_the_results": {"caution": ["Some or all of this alloy's cells have partly unmixed, into domains about as wide as a cell. So the values can depend on the cell's size, and needn't be a uniform glass's."]}, "run_times": ["r²SCAN ground state and Kubo–Greenwood sums in our DFT code (100 atoms): 217 s on 16 vCPUs (AMD EPYC)."]}